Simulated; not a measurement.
{"formula": "MgAg3In", "space_group": "P2_1/c", "property": "plasma frequency and Fermi velocity", "method": {"name": "r²SCAN", "program": "The DFT code and BoltzTraP2 26.3.1", "known_error": "In our tests on 28 metals, its plasma frequencies missed the measured ones by 13% in the median and were mostly too high, most of all in the magnets Fe and FeSn, at 1.7 and 2.6 times the measured."}, "notes": ["BoltzTraP2 interpolated the bands from 8874 irreducible k-points. The sums over the Fermi surface are at 300 K, without spin–orbit coupling. The plasma frequency is Drude's, unscreened. All electrons are taken to have one mean free path λ, which isn't calculated. Correlations that make electrons heavier are left out."], "caution": "The crystal's structure or ground state is in some doubt; see the notes after the results.", "values": {"plasma_frequency_eV": 5.41, "rms_fermi_velocity_1e5_m_per_s": 8.46, "resistivity_times_mean_free_path_1e-16_ohm_m2": 15.5, "lowest_plasma_frequency_eV": 5.05, "highest_plasma_frequency_eV": 5.72, "resistivity_times_mean_free_path_along_best_axis_1e-16_ohm_m2": 14.2, "resistivity_times_mean_free_path_along_worst_axis_1e-16_ohm_m2": 17.4}, "structure": {"cell": {"a": 7.398, "b": 5.676, "c": 9.29, "beta": 104.24}, "sites": [["Mg", "4e", 0.1521, 0.1782, 0.1755], ["Ag", "4e", 0.067, 0.6885, 0.1098], ["Ag", "4e", 0.3175, 0.0631, 0.4738], ["Ag", "4e", 0.4557, 0.6922, 0.7173], ["In", "4e", 0.2722, 0.5606, 0.4133]], "relaxed_in": "r²SCAN", "starting_structure": "a calculated one from the Alexandria database"}, "ground_state": {"method": "r²SCAN", "program": "dft", "energy_above_hull_meV_per_atom": 53, "magnetic_order": "none"}, "notes_on_the_results": {"notes": ["The plasma frequency is 5.72 eV at 18° from a, 5.44 along b and 5.05 at 18° from the normal to the ab plane, with a root mean square of 5.41. On their own k-mesh, these sums have 0.30 states per eV and atom at the Fermi level.", "The resistivity times λ is 14.2 × 10⁻¹⁶ Ω m² at 3° from a, 15.2 along b and 17.4 at 3° from the normal to the ab plane, with a harmonic mean of 15.5.", "The remaining notes are on the crystal's structure and ground state.", "Started from a learned potential's guess instead, DFT relaxes the crystal into another form, with space group P2_1/c and 18.64 Å³ per atom, which is 21 meV per atom lower, and which the energy above the hull doesn't count."]}, "run_times": {"this_property": ["r²SCAN single point with band energies, 29 runs (20 atoms, 120 k-points): from 25 s (bands at 63 k-points) to 2.5 min (bands at 634 k-points) on 16 vCPUs, summing to 45 min.", "BoltzTraP2, band interpolation and Boltzmann transport, 5 runs (20 atoms, 8 bands): from 9 s (63 irreducible k-points) to 61 s (3,144 irreducible k-points) on 4 vCPUs, summing to 1.8 min.", "BoltzTraP2, band interpolation and Boltzmann transport (20 atoms, 8 bands, 8,874 irreducible k-points): 3.0 min on 32 vCPUs (AMD EPYC).", "Together these used 14 vCPU-hours."]}}